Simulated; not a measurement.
{"material": "amorphous Ga₀.₇Al₀.₃O₁.₀₉N₀.₂₇ on GaN", "family": "amorphous insulators on GaN and silicon carbide", "design": {"channel": "GaN", "host": "Ga", "guest": "Al", "share": 0.3, "nitrogen": 0.2}, "what": "one cell of amorphous Ga₀.₇Al₀.₃O₁.₀₉N₀.₂₇", "formula": "Al16Ga37N15O57", "method": "Quenched from the melt with the learned potential PET-MAD, which also gave the vibrations, and relaxed with its cell in r²SCAN (our DFT code). The gap with vibrations is from one snapshot, so its difference from the gap at rest is noisy. A gap is at Γ. It passes over one filled level for every 20 anions, and up to as many empty ones that are spread over fewer than ten atoms. The optical permittivity is from r²SCAN in VASP.", "check_against_measurements": {"summary": "Barriers for holes were compared with 18 photoemission values from three groups, mostly of simple oxides on GaN. A change of insulator within one group's values was 0.63 eV off, against 1.03 eV for predicting no change, but among the metal oxides alone it was hardly better than predicting no change. Barriers for electrons failed the same check (1.6 eV off, no better than no change), and oxynitrides, the interface's own dipole and the other properties are unchecked.", "properties": {"barrier for holes": {"bar": "missed, with an error in a change of 0.63 eV, where 0.5 was allowed and predicting no change gives 1.03", "least_change_taken_as_resolved": "0.65 eV"}}, "failed": {"barrier for electrons": "an error in a change of 1.63 eV, against a bar of 0.50 and 1.60 for predicting no change"}}, "known_limit": "Against 12 measured cases on GaN and SiC, ten of this method's conduction edges were within about 0.8 eV, as often high as low. MgO's was about 3 eV too low, and that of an oxide of Al and Ti 1.5 eV too high. So a change in the barrier for electrons between insulators was no better than predicting none.", "caveats": ["By our own rule, a cell is partly crystallised if its cations' strongest Bragg peak is over half a perfect crystal's. Glassy ones have 0.15 to 0.4 of it, and some lie between.", "The hybrid's gaps of these glasses can miss those of real films by about 2 eV either way. Silica's is 9.9 eV against a measured 8.9 (Afanas'ev and Stesmans, 2000), and MgO's barriers on GaN are 2.3 eV for holes and 0.1 for electrons, against a measured 1.2 and 2.8 (Supardan and colleagues, 2019)."], "quench_ps": 14.1, "partly_crystallised": false, "density_g_cm3": 4.227, "optical_permittivity_zz": 3.435, "gap_ev": {"r2scan": 2.606, "hse06": 3.565, "dielectric_dependent_pbe0": 4.654, "dielectric_dependent_pbe0_with_vibrations": 4.338}, "cations": {"Al": {"anions_around": 4.312, "median_bond_angstrom": 1.8}, "Ga": {"anions_around": 4.108, "median_bond_angstrom": 1.899}}, "largest_force_left_ev_angstrom": 0.028, "structure_from_learned_potential": {"lattice_angstrom": [[11.761, 0.0, 0.0], [0.0, 11.761, 0.0], [0.0, 0.0, 11.761]], "sites_fractional": [["Ga", 0.7532, 0.4873, 0.6477], ["O", 0.6411, 0.5566, 0.0254], ["Ga", 0.9605, 0.8176, 0.133], ["O", 0.0024, 0.1975, 0.9903], ["Ga", 0.9925, 0.5206, 0.1086], ["O", 0.2459, 0.1823, 0.475], ["O", 0.2139, 0.518, 0.2799], ["Al", 0.3897, 0.8272, 0.6443], ["Al", 0.1978, 0.1497, 0.3338], ["O", 0.295, 0.4158, 0.4626], ["O", 0.0504, 0.3741, 0.1638], ["O", 0.462, 0.8534, 0.32], ["Ga", 0.6743, 0.7103, 0.046], ["Al", 0.0186, 0.0356, 0.9635], ["O", 0.8578, 0.6319, 0.8945], ["Al", 0.3982, 0.9869, 0.295], ["O", 0.524, 0.9605, 0.9443], ["Ga", 0.3965, 0.5844, 0.7723], ["O", 0.4045, 0.4746, 0.6652], ["Al", 0.8027, 0.2145, 0.5225], ["O", 0.1647, 0.0414, 0.0276], ["O", 0.6892, 0.129, 0.5867], ["O", 0.6322, 0.4986, 0.4731], ["Ga", 0.3446, 0.3837, 0.962], ["N", 0.412, 0.2249, 0.054], ["O", 0.3141, 0.4433, 0.1081], ["Al", 0.0785, 0.276, 0.8857], ["Ga", 0.2255, 0.0434, 0.5479], ["N", 0.4575, 0.3537, 0.3266], ["O", 0.7146, 0.5587, 0.2503], ["O", 0.162, 0.7544, 0.3709], ["Al", 0.0023, 0.1246, 0.6847], ["Ga", 0.7919, 0.0406, 0.0984], ["O", 0.9958, 0.8912, 0.401], ["O", 0.4757, 0.1002, 0.345], ["O", 0.1202, 0.8658, 0.1748], ["Al", 0.9406, 0.286, 0.0984], ["Ga", 0.2775, 0.1483, 0.0032], ["O", 0.8749, 0.8159, 0.7839], ["N", 0.132, 0.4796, 0.671], ["Ga", 0.2166, 0.7635, 0.8205], ["O", 0.0104, 0.0332, 0.8137], ["Ga", 0.5325, 0.9406, 0.0974], ["Ga", 0.0365, 0.6105, 0.6599], ["N", 0.6946, 0.2331, 0.3954], ["O", 0.9304, 0.2489, 0.6049], ["Ga", 0.1286, 0.9156, 0.3214], ["N", 0.8618, 0.4288, 0.0612], ["Ga", 0.8647, 0.4701, 0.9009], ["O", 0.5482, 0.7807, 0.115], ["Ga", 0.2379, 0.8866, 0.0685], ["O", 0.7156, 0.3394, 0.6077], ["Ga", 0.4316, 0.733, 0.2154], ["Ga", 0.0185, 0.7341, 0.4392], ["O", 0.2151, 0.2875, 0.9465], ["O", 0.8711, 0.0933, 0.4378], ["O", 0.3164, 0.7128, 0.712], ["O", 0.0053, 0.8615, 0.987], ["O", 0.601, 0.9674, 0.4939], ["N", 0.854, 0.1793, 0.1798], ["O", 0.6467, 0.0297, 0.1484], ["Ga", 0.7115, 0.455, 0.1258], ["Ga", 0.9739, 0.7474, 0.8851], ["O", 0.8531, 0.0224, 0.9578], ["O", 0.2388, 0.2583, 0.2484], ["O", 0.4908, 0.3742, 0.8985], ["Ga", 0.3754, 0.2753, 0.4512], ["Ga", 0.1326, 0.5181, 0.8543], ["O", 0.3779, 0.9641, 0.1445], ["N", 0.089, 0.6723, 0.8113], ["O", 0.8011, 0.745, 0.1323], ["Ga", 0.496, 0.2061, 0.9161], ["Ga", 0.4814, 0.2936, 0.1797], ["O", 0.8941, 0.9543, 0.1894], ["Al", 0.5481, 0.8343, 0.4443], ["Ga", 0.7173, 0.2352, 0.2413], ["Ga", 0.0068, 0.3703, 0.6828], ["N", 0.9993, 0.6602, 0.192], ["O", 0.1179, 0.5515, 0.0206], ["O", 0.7395, 0.6528, 0.6563], ["O", 0.8043, 0.8743, 0.5441], ["Ga", 0.8554, 0.9706, 0.8041], ["O", 0.0906, 0.2312, 0.7443], ["N", 0.2898, 0.7148, 0.1404], ["Al", 0.615, 0.5929, 0.3619], ["Ga", 0.3639, 0.4873, 0.3346], ["O", 0.2605, 0.0011, 0.3572], ["Ga", 0.5987, 0.2411, 0.6685], ["Ga", 0.9217, 0.0792, 0.2901], ["O", 0.0739, 0.0428, 0.5758], ["N", 0.5031, 0.2411, 0.539], ["O", 0.6973, 0.9488, 0.7507], ["Ga", 0.9361, 0.9699, 0.5215], ["O", 0.3034, 0.9453, 0.6242], ["N", 0.6339, 0.3191, 0.139], ["N", 0.8832, 0.6566, 0.4152], ["O", 0.4703, 0.8865, 0.7574], ["N", 0.0047, 0.4102, 0.8528], ["O", 0.8707, 0.0389, 0.6574], ["O", 0.0751, 0.0794, 0.2998], ["O", 0.911, 0.5008, 0.6458], ["Al", 0.5965, 0.8864, 0.8363], ["Al", 0.768, 0.7087, 0.7954], ["Al", 0.389, 0.9597, 0.8634], ["O", 0.4711, 0.6055, 0.3049], ["Ga", 0.2685, 0.4627, 0.6052], ["N", 0.2967, 0.5305, 0.8913], ["O", 0.6761, 0.7751, 0.8986], ["O", 0.5384, 0.6171, 0.8168], ["O", 0.5995, 0.1835, 0.8088], ["N", 0.2826, 0.8613, 0.9182], ["O", 0.3623, 0.106, 0.8707], ["O", 0.0361, 0.7435, 0.59], ["Al", 0.581, 0.1197, 0.4552], ["Al", 0.1969, 0.389, 0.195], ["O", 0.4671, 0.7675, 0.5414], ["Ga", 0.7801, 0.7228, 0.5141], ["Al", 0.7154, 0.9817, 0.6046], ["Ga", 0.5924, 0.3519, 0.443], ["Ga", 0.2741, 0.5906, 0.0403], ["Ga", 0.5938, 0.4926, 0.8851], ["Ga", 0.1613, 0.6713, 0.2384], ["Ga", 0.8449, 0.6558, 0.264], ["O", 0.6532, 0.7307, 0.4105], ["O", 0.7314, 0.4578, 0.8123]]}, "structure_after_r2scan": {"lattice_angstrom": [[11.765, -0.305, -0.168], [-0.305, 11.551, 0.022], [-0.168, 0.022, 11.96]], "sites_fractional": [["Ga", 0.7529, 0.4893, 0.6503], ["O", 0.6404, 0.5519, 0.0232], ["Ga", 0.9622, 0.814, 0.132], ["O", 0.999, 0.1953, 0.9929], ["Ga", 0.99, 0.5207, 0.1064], ["O", 0.2512, 0.18, 0.4747], ["O", 0.2156, 0.518, 0.2833], ["Al", 0.3881, 0.8278, 0.6431], ["Al", 0.2074, 0.1486, 0.3322], ["O", 0.3035, 0.4219, 0.4695], ["O", 0.0502, 0.3757, 0.1595], ["O", 0.4611, 0.8523, 0.3175], ["Ga", 0.6739, 0.7096, 0.0456], ["Al", 0.0161, 0.0308, 0.9668], ["O", 0.8528, 0.6302, 0.8934], ["Al", 0.4045, 0.9878, 0.285], ["O", 0.5311, 0.9635, 0.9434], ["Ga", 0.3938, 0.5859, 0.7789], ["O", 0.3972, 0.4702, 0.6778], ["Al", 0.8061, 0.2133, 0.5189], ["O", 0.1631, 0.0379, 0.0272], ["O", 0.6936, 0.1283, 0.5881], ["O", 0.635, 0.5017, 0.469], ["Ga", 0.3425, 0.3872, 0.9694], ["N", 0.4088, 0.2306, 0.0539], ["O", 0.3067, 0.4505, 0.1084], ["Al", 0.0734, 0.2746, 0.8866], ["Ga", 0.2234, 0.0508, 0.5614], ["N", 0.4581, 0.3537, 0.3316], ["O", 0.7114, 0.5537, 0.2468], ["O", 0.1604, 0.7562, 0.373], ["Al", 0.0016, 0.1268, 0.6873], ["Ga", 0.7983, 0.0356, 0.0986], ["O", 0.9995, 0.8941, 0.4034], ["O", 0.4921, 0.1036, 0.3281], ["O", 0.1211, 0.8649, 0.176], ["Al", 0.938, 0.283, 0.097], ["Ga", 0.2757, 0.1476, 0.9983], ["O", 0.8749, 0.8153, 0.782], ["N", 0.1304, 0.4875, 0.6697], ["Ga", 0.2192, 0.7639, 0.8197], ["O", 0.007, 0.0389, 0.819], ["Ga", 0.5366, 0.9409, 0.0941], ["Ga", 0.0366, 0.6183, 0.6603], ["N", 0.7008, 0.2322, 0.3944], ["O", 0.9312, 0.2506, 0.6042], ["Ga", 0.1299, 0.9174, 0.32], ["N", 0.8576, 0.4235, 0.0574], ["Ga", 0.8615, 0.4664, 0.8995], ["O", 0.5499, 0.7783, 0.1127], ["Ga", 0.2386, 0.8833, 0.0698], ["O", 0.7167, 0.3415, 0.6043], ["Ga", 0.4325, 0.7327, 0.2116], ["Ga", 0.0182, 0.7358, 0.4413], ["O", 0.2122, 0.2864, 0.9452], ["O", 0.8732, 0.0915, 0.4376], ["O", 0.3137, 0.7112, 0.7128], ["O", 0.0055, 0.8591, 0.988], ["O", 0.6017, 0.9656, 0.4909], ["N", 0.8553, 0.1764, 0.1833], ["O", 0.6546, 0.0302, 0.1509], ["Ga", 0.7093, 0.4474, 0.1227], ["Ga", 0.9733, 0.7465, 0.8827], ["O", 0.8501, 0.0133, 0.9589], ["O", 0.2417, 0.2631, 0.2495], ["O", 0.4826, 0.3787, 0.8977], ["Ga", 0.3811, 0.2832, 0.4618], ["Ga", 0.1291, 0.5215, 0.8538], ["O", 0.3856, 0.9635, 0.1377], ["N", 0.0852, 0.6753, 0.8093], ["O", 0.8036, 0.7409, 0.1318], ["Ga", 0.4936, 0.2139, 0.9163], ["Ga", 0.4786, 0.2822, 0.1904], ["O", 0.9007, 0.9515, 0.188], ["Al", 0.5442, 0.8292, 0.4424], ["Ga", 0.7152, 0.2201, 0.2406], ["Ga", 0.0043, 0.3751, 0.6838], ["N", 0.9978, 0.6552, 0.1965], ["O", 0.1086, 0.5634, 0.0154], ["O", 0.735, 0.6524, 0.6563], ["O", 0.8025, 0.872, 0.5416], ["Ga", 0.8534, 0.9698, 0.8036], ["O", 0.0914, 0.2378, 0.7463], ["N", 0.2859, 0.7193, 0.143], ["Al", 0.6154, 0.59, 0.3542], ["Ga", 0.3649, 0.485, 0.3354], ["O", 0.269, 0.0057, 0.3384], ["Ga", 0.6041, 0.236, 0.6679], ["Ga", 0.9244, 0.0768, 0.293], ["O", 0.0738, 0.0461, 0.5851], ["N", 0.5089, 0.2337, 0.5367], ["O", 0.6956, 0.9428, 0.7457], ["Ga", 0.9373, 0.9682, 0.5218], ["O", 0.302, 0.9441, 0.6199], ["N", 0.6298, 0.3085, 0.1455], ["N", 0.8791, 0.6559, 0.4158], ["O", 0.4668, 0.8885, 0.7601], ["N", 0.9987, 0.408, 0.8507], ["O", 0.8713, 0.0364, 0.6571], ["O", 0.0775, 0.0812, 0.3058], ["O", 0.9098, 0.5066, 0.6489], ["Al", 0.5964, 0.8865, 0.8373], ["Al", 0.7617, 0.7086, 0.7963], ["Al", 0.3931, 0.9604, 0.8672], ["O", 0.4722, 0.6049, 0.2988], ["Ga", 0.2646, 0.4683, 0.6066], ["N", 0.2935, 0.5358, 0.8965], ["O", 0.6801, 0.78, 0.9023], ["O", 0.5414, 0.6228, 0.8157], ["O", 0.5965, 0.191, 0.8108], ["N", 0.2854, 0.8595, 0.9228], ["O", 0.3628, 0.1067, 0.8714], ["O", 0.0413, 0.7528, 0.5889], ["Al", 0.5844, 0.1178, 0.4514], ["Al", 0.1955, 0.3907, 0.1954], ["O", 0.4618, 0.7685, 0.5421], ["Ga", 0.776, 0.7176, 0.5115], ["Al", 0.7184, 0.9791, 0.6024], ["Ga", 0.6023, 0.3495, 0.4412], ["Ga", 0.2667, 0.5961, 0.041], ["Ga", 0.5934, 0.4942, 0.8808], ["Ga", 0.1613, 0.6717, 0.2431], ["Ga", 0.8461, 0.6512, 0.2647], ["O", 0.6487, 0.7304, 0.4089], ["O", 0.7254, 0.4542, 0.8102]]}, "run_times": ["r²SCAN and HSE06 on the channel's crystal in our DFT code (4 atoms): 11 s on 16 vCPUs (Intel Xeon).", "melt, quench and vibrations of the glass with PET-MAD, 6 runs (125 atoms): 2,813 to 3,602 s each on 4 vCPUs (AMD EPYC).", "r²SCAN relaxation of the glass in our DFT code, 6 runs (125 atoms): 126 to 528 s each on 16 vCPUs (AMD EPYC, Intel Xeon).", "levels of the glass in our DFT code, once with HSE06 and twice with dielectric-dependent PBE0, 6 runs (125 atoms): 304 to 1,065 s each on 16 vCPUs (AMD EPYC, Intel Xeon).", "melt and quench of the insulator on the channel with PET-MAD, 10 runs (311 atoms): 1,189 to 2,128 s each on 16 vCPUs (AMD EPYC).", "r²SCAN relaxation of the stack in our DFT code, 10 runs (401 atoms): 389 to 1,259 s each on 16 vCPUs (AMD EPYC, Intel Xeon)."]}